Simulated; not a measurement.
{"fragment": "TiI3", "formula": "TiI3", "face": "γ-TiAl(110)", "about": "Part of a network of reactions for the thermal atomic layer deposition of TiAl on itself. The slab was cut from the crystal at rev-vdW-DF2's lattice (a = 2.808, c = 4.064 Å), and is 8.4 Å thick, with its lowest 57% of atoms held and Al outermost. Its indices are those of the usual four-atom cell, whose a is √2 times that one. In rev-vdW-DF2 it had the lowest surface energy, by only 1 to 3%, of 8 endings of 5 low-index faces that aren't polar, each in its smallest cell, at chemical potentials midway between those of the film's equilibria with its two neighbouring solids. In rev-vdW-DF2's tests of this slab with Cl, CO and an adatom, a finer k-mesh than the energies' moved an energy of adsorption by up to 0.02 eV (1.3%), a wider cell (where the site was the same) by 0.02 eV (1.4%), and more held layers by 0.09 eV (6.0%), where the percentages are of those energies' mean size. The film is taken to be this form of the crystal, though it may grow in another, or be amorphous. The clean slab has no moment in rev-vdW-DF2, but r²SCAN+rVV10 has a magnetic state that is 5 meV an atom lower, which isn't used.", "method": "Plane-wave PAW DFT. rev-vdW-DF2 made the structures and vibrations, from starts that learned potentials proposed, and r²SCAN+rVV10, optB88-vdW and RPBE are single points on those structures. optB88-vdW is close kin to rev-vdW-DF2, so their agreement shows little, and RPBE has no dispersion, so it binds large fragments too weakly. A star marks what is adsorbed. Each fragment is alone in its cell on a clean face, where a film that grows is crowded and rough. Energies are electronic, with no zero-point energy unless they say so. The slab is Al48Ti36, with its lowest 48 atoms held, in a cell of 1.37 nm² by 25 Å, with a dipole correction. Its k-mesh is 2×2 shifted for structures and 3×3 for energies, which are extrapolated from a Gaussian smearing of 0.2 eV. Each energy had a search for lower electronic states. rev-vdW-DF2's also tested for a magnet, and the other methods have spin only where it found one. Free molecules and solids were relaxed in rev-vdW-DF2 too, in cells and meshes of their own, and each method has one cutoff for them and the slab. Atoms count as bonded within 1.22 times the sum of their covalent radii plus 0.1 Å, and hollows of different stacking aren't told apart. Wavenumbers are with the slab held still, so by the reduced mass the stretch of a bond to one of its atoms is too low, by up to about half where that atom is much the lighter.", "search": "The learned potential PET-MAD relaxed 112 starts, which were made by docking it at random sites. It then tried 64 changes to the lowest. Another learned potential relaxed 144 more starts. DFT relaxed 3 of the proposed structures.", "known_errors": ["Against 9 binding energies of H, O and small molecules on Ru, Rh and Ir, derived from measurements, the mean absolute error was 0.33 eV (29% of the mean size) in rev-vdW-DF2, 0.49 (43%) in r²SCAN+rVV10, 0.33 (29%) in optB88-vdW and 0.29 (25%) in RPBE. In rev-vdW-DF2, all of them were too strong. RPBE's error is mostly that of NH₃ and two alkanes, which it binds too weakly or not at all. In rev-vdW-DF2, 7 differences between them of over 0.2 eV (0.61 on average) were 25% off, and 100% had the right sign. So rev-vdW-DF2 missed our pass mark (0.2 eV and 25%, with differences under 50% off and 85% right in sign). Trends between faces are barely tested. No measured case had a halogen, a precursor or a large ligand, or was on Mo or a compound.", "In all 26 whole reactions that were checked against tabulated enthalpies (of metal halides, carbonyls and RuO₄), all four methods put the way from the gaseous precursor to the film too far uphill, by a mean 1.6 to 1.9 eV a molecule (47% to 57% of the mean size). Their spread doesn't show this error, and how it's shared among the steps is unknown.", "A random 75 early fragments were searched again, about three times as hard and from another seed. In rev-vdW-DF2 that found a state over 0.1 eV lower (3% of a mean formation energy) in 6 of them, by at most 0.8 eV. The larger ones among them had had about 50 to 65 starts on PET-MAD, where later ones have 112."], "adsorption_energy_eV": {"reaction": "TiI3(g) → TiI3*", "unpaired_electrons_in_the_gas": 1, "rev-vdW-DF2": -3.09, "r²SCAN+rVV10": -3.0, "optB88-vdW": -3.04, "RPBE": -1.87, "range": "1.22 eV, 44% of their mean size (0.09 eV without RPBE)", "signs": "agree"}, "formation_energy_eV": {"reaction": "Ti(solid) + 3 HI(g) → TiI3* + 1.5 H2(g)", "rev-vdW-DF2": -5.49, "r²SCAN+rVV10": -5.82, "optB88-vdW": -5.66, "RPBE": -4.47, "range": "1.35 eV, 25% of their mean size (0.33 eV without RPBE)", "signs": "agree"}, "desorption": {"about": "Whole, by detailed balance with an ideal gas, assuming that every collision sticks with no barrier, on 15 sites a nm². It may react sooner. The adsorbate's atoms vibrate harmonically on a rigid slab, with imaginary modes and those under 50 cm⁻¹ raised to that, which understates the entropy of what is loosely bound.", "°C": [200, 300, 400], "rev-vdW-DF2_zero_point_change_on_adsorbing_eV": 0.02, "free_energy_of_adsorption_at_10_Pa_eV": {"rev-vdW-DF2": [-1.66, -1.38, -1.1], "r²SCAN+rVV10": [-1.57, -1.29, -1.01], "optB88-vdW": [-1.61, -1.33, -1.04], "RPBE": [-0.45, -0.16, 0.12]}, "log10_rate_constant_per_s": {"rev-vdW-DF2": [-14.1, -8.6, -4.7], "r²SCAN+rVV10": [-13.2, -7.8, -4.0], "optB88-vdW": [-13.5, -8.1, -4.3], "RPBE": [-1.2, 2.1, 4.4], "range": [12.9, 10.7, 9.1], "range_without_RPBE": [0.9, 0.8, 0.7]}}, "in_rev-vdW-DF2": {"bonded": "Ti to 4 Al and 1 Ti; I to 1 Al (×3)", "bonds_to_the_slab_Å": {"Ti1–Ti(s)": [2.68], "Ti1–Al(s)": [2.87, 2.88, 2.94, 2.97], "I2–Al(s)": [2.81], "I3–Al(s)": [2.92], "I4–Al(s)": [2.88]}, "own_bonds_Å": {"Ti1–I2": 2.78, "Ti1–I3": 2.72, "Ti1–I4": 2.76}, "bader_charge_e": -0.75, "bader_charges_e": {"Ti1": 1.03, "I2": -0.6, "I3": -0.58, "I4": -0.6}, "work_function_eV": {"clean": 4.29, "with_it": 4.53}, "d_band_centre_of_the_bonded_atoms_when_clean_eV": 1.13, "largest_move_of_a_slab_atom_Å": 0.15, "wavenumbers_cm-1": "13 23 33 48 54 67 77 85 96 191 205 235", "structure_Å": "Ti1 0.00 0.00 1.46; I2 -1.49 1.95 2.77; I3 -1.19 -2.08 2.75; I4 2.33 0.57 2.84; Ti(s) 0.04 -0.01 -1.22; Al(s) -2.08 -1.42 0.06; Al(s) 2.17 -1.41 0.00; Al(s) -2.10 1.39 0.08; Al(s) 2.19 1.38 0.07"}, "run_times": ["a search for a fragment's poses with the learned potential PET-MAD (88 atoms): 374 s on 16 vCPUs (AMD EPYC).", "relaxations with a learned potential, and not DFT (88 atoms): 12 s on one shared H100.", "rev-vdW-DF2 relaxation of a slab, 4 runs (84 to 88 atoms): 24 to 502 s each on 16 vCPUs (AMD EPYC, Intel Xeon).", "rev-vdW-DF2 single point on a slab, with a search for lower electronic states, 3 runs (84 to 88 atoms): 22 to 325 s each on 16 vCPUs (AMD EPYC).", "r²SCAN+rVV10 single point on a slab, with a search for lower electronic states, 2 runs (84 to 88 atoms): 85 to 133 s each on 16 vCPUs (AMD EPYC).", "optB88-vdW single point on a slab, with a search for lower electronic states, 2 runs (84 to 88 atoms): 35 to 44 s each on 16 vCPUs (AMD EPYC).", "RPBE single point on a slab, with a search for lower electronic states, 2 runs (84 to 88 atoms): 26 to 85 s each on 16 vCPUs (AMD EPYC).", "rev-vdW-DF2 force constants of an adsorbate by finite differences in the DFT code (88 atoms): 477 s on 16 vCPUs (AMD EPYC)."]}